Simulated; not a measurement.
{"formula": "CuAu3F9", "space_group": "C222_1", "property": "effective masses", "method": {"name": "r²SCAN without spin–orbit coupling or phonons, as the bare bands' conductivity masses, averaged over each edge's carriers at 300 K", "program": "The DFT code and BoltzTraP2 26.3.1", "known_error": "We have no test on magnets or on bands as narrow as its holes', whose masses depend strongly on the functional, and whose real carriers often hop as small polarons."}, "notes": ["A carrier's mass is the harmonic mean over directions.", "The distance to the next band is the least at one k-point, among the states within 0.1 eV of the edge.", "A density-of-states mass is that of one band with both spins which would hold as many carriers.", "Spin–orbit coupling on its heavy atoms can change the masses markedly.", "The moments are held in their order, which a real crystal may have lost at 300 K. Another order, even of nearly the same energy, can halve or double a heavy mass.", "Coordinates of k are in the reciprocal axes of the conventional cell.", "The remaining notes are on the crystal's structure and ground state.", "r²SCAN can choose the wrong magnetic order, or give one to a crystal that really has none."], "caution": "Some of these results are doubtful; see the notes after them.", "values": {"electron_mass_mₑ": 1.3, "electron_masses_by_direction_mₑ": {"along c": 0.62, "along b": 1.8, "along a": 5.7}, "electron_density_of_states_mass_mₑ": 1.9, "effective_density_of_conduction_states_at_300_K_per_cm3": 6.8e+19, "conduction_bottom_at": "near k = (0.04, 0.06, 0.41)", "distance_to_the_next_conduction_band_of_its_spin_eV": 0.0, "distance_to_the_conduction_bottom_of_the_other_spin_eV": 0.26, "hole_mass_mₑ": 5.5, "hole_masses_by_direction_mₑ": {"along b": 4.8, "along a": 5.9, "along c": 6.0}, "hole_density_of_states_mass_mₑ": 4.2, "effective_density_of_valence_states_at_300_K_per_cm3": 2.1e+20, "valence_top_at": "near k = (0, 0, 0.31)", "distance_to_the_next_valence_band_of_its_spin_eV": 0.0, "distance_to_the_valence_top_of_the_other_spin_eV": 0.12}, "structure": {"cell": {"a": 9.136, "b": 12.258, "c": 6.788}, "sites": [["Cu", "4a", 0.2452, 0, 0], ["Au", "4a", 0.7507, 0, 0], ["Au", "8c", 0.0075, 0.2527, 0.5586], ["F", "4b", 0, 0.2811, 0.25], ["F", "8c", 0.0588, 0.1035, -0.0041], ["F", "8c", 0.0797, 0.4028, 0.5829], ["F", "8c", 0.2432, 0.1429, 0.3841], ["F", "8c", 0.2453, 0.4297, 0.2546]], "relaxed_in": "r²SCAN", "starting_structure": "a calculated one from the Alexandria database"}, "ground_state": {"method": "r²SCAN", "program": "dft", "energy_above_hull_meV_per_atom": 65, "magnetic_order": "ferromagnetic", "kind_of_order_is_decided_in_this_method": false}, "notes_on_the_results": {"notes": ["HSE06 puts the conduction bottom at zone-boundary point k = (0, 0, 0.5), so the electrons' masses may differ from these.", "HSE06 puts the valence top near k = (0.04, 0.06, 0.41), so the holes' masses may differ from these.", "The gap of these bands, 0.67 eV, is well under HSE06's, 1.92, but HSE06 can overstate the gaps of such compounds, so either may be the nearer.", "The remaining notes are on the crystal's structure and ground state.", "The magnetic order is undecided, since the lowest states are too close to rank with confidence.", "Without a U, the gap in r²SCAN of a compound with moments on an open d shell can be several times too narrow."]}, "run_times": {"this_property": ["r²SCAN single point with band energies, 9 runs (26 atoms, 96 k-points, spin-polarised): from 27 s (bands at 1 k-point) to 2.6 min (bands at 244 k-points) on 16 vCPUs (AMD EPYC), summing to 15 min.", "BoltzTraP2, band interpolation and Boltzmann transport (26 atoms, 14 bands, 670 irreducible k-points): 19 s on 4 vCPUs (AMD EPYC).", "Together these used 4.0 vCPU-hours."]}}